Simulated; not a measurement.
{"formula": "CsCuHgF6", "space_group": "Imma", "property": "magnetic ground state among collinear orders", "method": {"name": "r²SCAN", "program": "dft", "known_error": "On insulators without a U in our tests, it told rightly whether a magnet has a net moment or is an antiferromagnet in 124 of 135, missed measured ordered moments by 0.4 μB on average, and gave an order to 9 of 22 that really have none. Its competing phases and elements may have used any of our builds. Put on one zero, their energies agreed within 0.13 meV per atom in nine of ten, but about one magnetic run in fifty ended in another state."}, "notes": ["The moments are spins alone, and a site's is that within a sphere whose radius is about 0.4 of its atom's shortest bond.", "A label such as F3 counts that element's sites, in the structure's order.", "The values with spin–orbit coupling rest on a further run, with no atom moved and the spins started along c. All the others leave it out."], "caution": "Some of these results are doubtful; see the notes after them.", "structure": {"cell": {"a": 7.475, "b": 7.714, "c": 10.282}, "sites": [["Cs", "4e", 0, 0.25, 0.5997], ["Cu", "4c", 0.25, 0.25, 0.25], ["Hg", "4a", 0, 0, 0], ["F", "4e", 0, 0.25, 0.228], ["F", "4e", 0, 0.25, 0.8967], ["F", "16j", 0.2384, 0.0781, 0.3793]], "relaxed_in": "r²SCAN", "starting_structure": "a calculated one from the Alexandria database"}, "values": {"magnetic_order": "antiferromagnetic", "kind_of_order_is_decided_in_this_method": true, "net_moment_μB_per_formula_unit": 0.0, "site_moments_μB": {"Cu": [1.15, -1.15], "F3": [0.13, -0.13]}, "with_spin_orbit": {"sizes_of_spin_moments_μB": {"Cu": 1.15}}, "without_it_on_the_same_k_points": {"sizes_of_spin_moments_μB": {"Cu": 1.15}}, "list_of_orders": [{"order": "the ground state's order (spins opposed in all of the Cu–Cu pairs at 3.74 Å and all at 6.43 Å)", "energy_meV_per_magnetic_atom": -162}, {"order": "spins opposed in all of the Cu–Cu pairs at 3.74 Å and none at 6.43 Å", "energy_meV_per_magnetic_atom": -159}, {"order": "spins opposed in half of the Cu–Cu pairs at 3.74 Å and half at 6.43 Å", "energy_meV_per_magnetic_atom": -91}, {"order": "spins opposed in none of the Cu–Cu pairs at 3.74 Å and all at 6.43 Å", "energy_meV_per_magnetic_atom": -4.3}, {"order": "parallel spins", "energy_meV_per_magnetic_atom": 0}]}, "ground_state": {"method": "r²SCAN", "program": "dft", "energy_above_hull_meV_per_atom": 0}, "notes_on_the_results": {"notes": ["By their coarse meshes of k-points, the list's energies can be several meV off.", "Spins are opposed in all of the Cu–Cu pairs at 3.74 Å. The spins form alternating (101) layers, 3.0 Å apart. The pairs that F bridges at over 140° are Cu–F–Cu at 3.74 Å (166°), all opposed.", "This is the lowest state found from 16 collinear starts. The list's distances and energies, per Cu, are from rougher runs with fewer k-points, on one structure close to the final one. With the two compared states relaxed and with the full k-points, this state lies 130 meV per Cu below parallel spins. The list leaves out further states, from −2.3 up. In the list, the states at −4.3 and 0 are metals.", "Without a U, the gap in r²SCAN of a compound with moments on an open d shell can be several times too narrow."]}}